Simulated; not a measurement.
{"material": "amorphous Ge₃₂Te₄₇Se₂₁", "family": "selector and phase-change alloys", "design": {"base": "Te", "second": "Se", "second_percent": 21, "third": "Ge", "third_percent": 32, "fourth": null, "fourth_percent": 0}, "nominal_atomic_percent": {"Ge": 32.0, "Se": 21.0, "Te": 47.0}, "method": "One cell of this glass, which learned potentials quenched from the melt and DFT then relaxed. One cell's values scatter about the glass's. The melts were cooled under a load, which was chosen to bring six trial glasses near their measured densities. So fast a quench leaves more disorder than a real glass has, and the composition may really crystallise or unmix. VASP then calculated the cells in r²SCAN+rVV10 at one k-point, without spin. A cell counts as relaxed if no force is over 0.15 eV/Å. A learned potential proposes how the ions follow a strain or a field, and directions in which it slides are pinned. That can leave one cell's modulus a fifth too high. The moduli are Voigt's averages, an upper bound. Neighbours are counted within 0.4 Å of the sum of their covalent radii but not across four-membered rings, and their means are over the atoms. The mean bond length averages each kind of bond's median. The formation energy is from the elements' crystals and molecules, whose runs had their own cutoff and k-meshes, with no correction. The electrons' responses are plain r²SCAN's. The spectrum is of independent electrons on a finer mesh, with the empty bands raised by HSE06's shift. Tauc's line is fitted where α is 100,000 to 400,000 per cm. The index is at 1550 nm, from that spectrum alone. The index leaves out the defects' absorption, below the Tauc gap or under 0.25 eV in r²SCAN. A nearly gapless cell's index can be a fifth from the others'.", "check_against_measurements": {"summary": "Against measurements on chalcogenide films and glasses, this method's mean error, and its root-mean-square error in a change, were: density 3% low and 4% (32 cases, and 1 with no value); Young's modulus 14% low and 20% (32 cases); index 7% high and 11% (18 cases); dielectric constant κ 4% high and 24% (8 cases, and 2 with no value); Tauc gap 22% low and 29% (27 cases). Over amorphous materials of all sorts, they were 1% high and 2% for 50 bond lengths, and 1% high and 13% for 53 coordination numbers. Between like materials the Tauc gap did no better than predicting no change. There were too few cases to judge dielectric constant κ. No formation energy or thermal conductivity was compared.", "properties": {"density": {"bar": "met", "least_change_taken_as_resolved": "10%"}, "Young's modulus": {"bar": "missed, with an error in a change of 20%, against a bar of 13% and 44% for predicting no change", "least_change_taken_as_resolved": "22%"}, "refractive index": {"bar": "missed, with an error in a change of 11%, against a bar of 3.5% and 22% for predicting no change", "least_change_taken_as_resolved": "13%"}, "mean bond length": {"bar": "missed, with an error in a change of 2.7% among films, against a bar of 2% and 22% for predicting no change", "least_change_taken_as_resolved": "4%"}, "mean coordination number": {"bar": "missed, with an error in a change of 13% (15% among films), against a bar of 10% and 69% for predicting no change", "least_change_taken_as_resolved": "17%"}}, "failed": {"Tauc gap, between like materials": "an error in a change of 29%, against a bar of 9% and 24% for predicting no change"}}, "atoms_in_the_cell": {"Ge": 32, "Se": 21, "Te": 47}, "density_g_per_cm3": 5.124, "youngs_modulus_gpa": 20.004, "mean_coordination": 2.6, "mean_bond_length_angstrom": 2.583, "formation_energy_ev_per_atom": -0.015, "static_dielectric_constant": 19.341, "refractive_index": 3.936, "tauc_gap_ev": 0.596, "bulk_modulus_gpa": 15.899, "shear_modulus_gpa": 7.752, "electronic_dielectric_constant": 12.449, "hse06_gap_between_levels_at_gamma_ev": 0.856, "failures": [], "structure_from_the_learned_potential": {"cubic_cell_side_angstrom": 14.782, "positions_angstrom": {"Ge": [[1.597, 4.398, 7.063], [11.727, 4.038, 10.774], [12.863, 3.264, 7.037], [9.533, 11.425, 2.961], [13.37, 12.03, 9.251], [5.222, 2.244, 1.001], [14.357, 4.791, 13.049], [3.937, 5.817, 4.829], [8.371, 12.992, 12.0], [0.945, 10.347, 7.864], [1.701, 1.354, 5.455], [3.231, 1.146, 14.691], [8.071, 5.707, 11.587], [12.964, 8.493, 8.417], [8.538, 13.848, 5.568], [3.006, 14.514, 2.895], [12.584, 13.293, 1.609], [6.983, 7.096, 5.823], [12.07, 0.255, 4.623], [3.793, 10.205, 10.306], [7.226, 0.147, 9.071], [6.107, 1.795, 12.312], [5.408, 5.515, 8.514], [6.121, 5.559, 14.227], [4.286, 13.632, 11.464], [9.354, 4.091, 5.616], [12.119, 13.199, 12.74], [9.091, 6.963, 8.657], [12.359, 6.397, 10.055], [5.749, 7.577, 11.098], [12.025, 11.52, 5.812], [2.739, 7.205, 13.167]], "Se": [[5.175, 8.084, 4.694], [6.047, 10.076, 10.931], [5.742, 4.418, 12.161], [2.665, 11.864, 11.593], [8.064, 4.872, 9.234], [6.287, 4.872, 6.265], [13.453, 13.063, 3.793], [2.916, 12.921, 4.605], [3.217, 13.684, 0.688], [10.075, 10.275, 4.928], [7.974, 1.746, 10.661], [2.946, 6.314, 7.137], [10.809, 13.719, 6.493], [6.171, 13.444, 12.949], [5.09, 7.734, 13.683], [0.802, 0.747, 2.866], [14.248, 4.986, 7.962], [14.585, 8.786, 6.528], [13.712, 2.992, 11.642], [0.152, 12.563, 7.51], [1.464, 3.725, 4.805]], "Te": [[2.687, 0.868, 12.181], [7.52, 1.957, 14.646], [14.025, 0.921, 6.672], [8.751, 12.866, 9.43], [13.848, 7.14, 12.088], [7.287, 8.619, 7.896], [4.927, 2.902, 9.035], [2.182, 4.577, 13.174], [10.199, 7.716, 10.86], [2.303, 2.307, 8.437], [4.798, 13.936, 8.973], [8.874, 10.56, 12.815], [4.948, 1.366, 3.435], [4.806, 4.771, 1.53], [6.817, 11.879, 6.064], [8.343, 2.73, 3.479], [11.584, 10.671, 12.263], [13.04, 14.224, 10.516], [11.894, 3.717, 4.641], [1.276, 9.066, 14.316], [8.539, 6.434, 0.041], [11.265, 11.126, 1.074], [14.2, 13.425, 14.345], [11.041, 6.744, 6.921], [10.991, 2.619, 8.719], [13.308, 4.726, 0.686], [12.035, 1.095, 1.018], [7.537, 1.206, 6.681], [7.061, 7.605, 2.189], [14.061, 5.989, 4.088], [14.706, 10.003, 10.317], [1.846, 6.975, 3.158], [1.368, 2.599, 1.092], [3.513, 10.257, 7.687], [12.612, 8.09, 3.162], [8.984, 14.006, 3.013], [5.306, 11.901, 3.812], [10.333, 3.316, 1.665], [9.982, 14.522, 13.475], [9.92, 3.967, 12.66], [2.867, 7.712, 10.586], [7.361, 10.384, 1.825], [9.278, 6.77, 4.543], [1.8, 9.685, 3.674], [11.287, 10.652, 8.388], [12.194, 7.266, 0.503], [3.151, 10.075, 1.3]]}}, "structure_relaxed_by_dft": {"cubic_cell_side_angstrom": 14.789, "positions_angstrom": {"Ge": [[1.485, 4.39, 7.065], [11.674, 3.972, 10.892], [12.772, 3.239, 7.169], [9.346, 11.453, 2.887], [13.475, 12.045, 9.144], [5.176, 2.265, 1.029], [14.396, 4.865, 13.031], [3.957, 5.722, 4.78], [8.424, 13.056, 12.032], [1.098, 10.412, 7.723], [1.654, 1.358, 5.528], [3.22, 1.15, 14.705], [7.972, 5.651, 11.594], [13.237, 8.471, 8.274], [8.514, 13.912, 5.54], [2.917, 14.555, 2.938], [12.745, 13.307, 1.746], [7.002, 7.053, 5.761], [12.253, 0.325, 4.644], [3.929, 10.243, 10.268], [7.28, 0.147, 9.081], [6.042, 1.791, 12.311], [5.293, 5.576, 8.433], [6.191, 5.494, 14.276], [4.349, 13.647, 11.517], [9.351, 4.014, 5.762], [12.162, 13.141, 12.787], [8.984, 6.95, 8.718], [12.146, 6.278, 9.985], [5.848, 7.641, 11.122], [11.83, 11.392, 5.574], [2.826, 7.216, 13.096]], "Se": [[5.15, 7.978, 4.627], [6.166, 10.139, 10.953], [5.623, 4.411, 12.198], [2.724, 11.885, 11.524], [7.963, 4.846, 9.238], [6.294, 4.839, 6.227], [13.735, 13.156, 3.876], [2.821, 12.904, 4.613], [3.209, 13.706, 0.75], [9.673, 10.301, 4.897], [7.974, 1.751, 10.713], [2.907, 6.258, 7.099], [10.79, 13.696, 6.407], [6.204, 13.489, 13.035], [5.157, 7.712, 13.686], [0.738, 0.826, 2.789], [14.204, 4.936, 8.133], [0.012, 8.888, 6.315], [13.656, 2.954, 11.844], [0.264, 12.64, 7.429], [1.198, 3.679, 4.84]], "Te": [[2.601, 0.753, 12.227], [7.483, 2.047, 14.635], [13.983, 0.891, 6.803], [8.896, 12.928, 9.425], [13.93, 7.086, 11.803], [7.223, 8.599, 7.841], [4.886, 2.931, 9.046], [2.24, 4.618, 13.048], [10.072, 7.653, 10.967], [2.28, 2.291, 8.414], [4.872, 13.864, 9.015], [8.895, 10.646, 12.995], [4.859, 1.388, 3.497], [4.794, 4.807, 1.57], [6.726, 12.059, 6.221], [8.291, 2.815, 3.516], [11.496, 10.701, 12.106], [13.095, 14.164, 10.55], [11.871, 3.656, 4.727], [1.317, 9.053, 14.214], [8.698, 6.326, 0.076], [11.334, 11.182, 1.221], [14.265, 13.308, 14.409], [11.078, 6.633, 7.129], [10.956, 2.46, 8.897], [13.266, 4.852, 0.652], [12.095, 1.048, 1.124], [7.54, 1.256, 6.691], [7.302, 7.719, 2.09], [14.013, 6.214, 4.067], [0.083, 10.071, 10.195], [1.845, 6.919, 3.112], [1.402, 2.696, 1.069], [3.673, 10.229, 7.631], [12.792, 8.391, 3.008], [8.769, 14.017, 2.953], [5.19, 11.867, 3.975], [10.359, 3.319, 1.816], [10.076, 14.556, 13.548], [9.76, 3.858, 12.683], [2.974, 7.735, 10.501], [7.207, 10.469, 1.685], [9.416, 6.655, 4.699], [1.826, 9.642, 3.564], [11.439, 10.577, 8.221], [11.986, 7.263, 0.511], [3.214, 9.982, 1.196]]}}, "run_times": ["melt and quench on a learned NEP in LAMMPS, and an anneal on PET-MAD-S 1.6, 6 runs (100 atoms): 1,175 to 1,638 s each on 4 vCPUs (AMD EPYC).", "r²SCAN+rVV10 relaxation in VASP, 6 runs (100 atoms): 725 to 1,711 s each on 16 vCPUs (AMD EPYC, Intel Xeon).", "r²SCAN response to a field in VASP, 4 runs (100 atoms): 2,017 to 3,045 s each on 16 vCPUs (AMD EPYC, Intel Xeon).", "r²SCAN+rVV10 force constants in VASP, 4 runs (100 atoms): 736 to 929 s each on 16 vCPUs (AMD EPYC).", "r²SCAN+rVV10 elastic constants in VASP, 5 runs (100 atoms): 1,238 to 1,936 s each on 16 vCPUs (AMD EPYC).", "HSE06 levels in VASP, 4 runs (100 atoms): 181 to 525 s each on 16 vCPUs (AMD EPYC, Intel Xeon).", "r²SCAN optical spectrum in VASP, 4 runs (100 atoms): 535 to 750 s each on 16 vCPUs (AMD EPYC, Intel Xeon).", "r²SCAN+rVV10 elastic constants in VASP, with no result: 385 s on 16 vCPUs (AMD EPYC)."]}